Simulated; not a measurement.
{"formula": "HfNBr", "space_group": "R-3m", "property": "Seebeck coefficient against doping and temperature", "of": {"carriers": "holes"}, "method": {"name": "Boltzmann equation at a constant relaxation time, on HSE06's bands with spin–orbit coupling, as our own script fitted them to its levels and r²SCAN's", "program": "The DFT code and BoltzTraP2 26.3.1", "known_error": "In our only tests with gaps over 1 eV in r²SCAN, on three oxides and TiCoSb, whose gaps reach 2.2 eV, it fell short of all 14 measured coefficients, typically by a third. Our checks add no k-points between the lines that a note describes, so a value can occasionally be off by several times what they show, above all where many bands cross near an edge, as in a supercell."}, "notes": ["Each mass is that of one parabolic band with as many holes and the same conductivity or Seebeck coefficient.", "The values without an axis are for grains of all orientations side by side.", "While one sign of carrier conducts, the coefficient depends on how the relaxation time changes with energy, and not on its length. The second set of values has scattering in proportion to the density of states, which in doped crystals missed measurements by more, nearly always falling short, and sometimes had the wrong sign.", "The highest power factor is sought among the dopings of 10¹⁷ to 10²¹ per cm³ that give the coefficient the carriers' own sign, and leave the Fermi level within 0.5 eV of the gap.", "Doping only moves the Fermi level in the static crystal's bands, which is crude at 10²¹ per cm³. Phonon drag and polarons are left out, and whether the crystal can be so doped or so heated isn't calculated.", "The remaining notes are on the crystal's structure and ground state.", "The gap in r²SCAN+rVV10 is typically 20 to 30% too narrow, by our tests."], "values": {"net_doping_per_cm3": [1e+18, 1e+19, 1e+20, 1e+21], "seebeck_coefficient_microvolt_per_K": {"300 K": [511, 315, 134, 33], "600 K": [598, 400, 209, 64], "900 K": [650, 452, 258, 94]}, "seebeck_coefficient_with_scattering_by_density_of_states_microvolt_per_K": {"300 K": [472, 275, 97, -1], "600 K": [548, 350, 159, 27], "900 K": [596, 398, 204, 53]}, "seebeck_coefficient_by_axis_microvolt_per_K": {"a": {"300 K": [534, 337, 153, 52], "600 K": [629, 431, 240, 90], "900 K": [685, 487, 292, 119]}, "c": {"300 K": [498, 301, 119, -12], "600 K": [570, 372, 178, -2], "900 K": [607, 409, 212, 19]}}, "conductivity_over_relaxation_time_1e18_per_ohm_m_s": {"300 K": [0.029, 0.29, 2.8, 18], "600 K": [0.026, 0.26, 2.5, 17], "900 K": [0.022, 0.22, 2.2, 16]}, "conductivity_over_relaxation_time_by_axis_1e18_per_ohm_m_s": {"a": {"300 K": [0.016, 0.17, 1.8, 19], "600 K": [0.018, 0.18, 1.8, 19], "900 K": [0.018, 0.18, 1.8, 18]}, "c": {"300 K": [0.054, 0.53, 4.7, 17], "600 K": [0.041, 0.41, 3.7, 14], "900 K": [0.03, 0.3, 2.8, 12]}}, "fermi_level_below_the_valence_band_top_eV": {"300 K": [-0.09, -0.03, 0.05, 0.26], "600 K": [-0.24, -0.12, 0.02, 0.25], "900 K": [-0.41, -0.23, -0.04, 0.23]}, "conductivity_mass_in_electron_masses": {"300 K": [0.97, 0.98, 1.0, 1.5], "600 K": [1.1, 1.1, 1.1, 1.6], "900 K": [1.3, 1.3, 1.3, 1.7]}, "seebeck_mass_in_electron_masses": {"300 K": [1.1, 1.1, 1.1, 1.1], "600 K": [1.1, 1.1, 1.1, 1.1], "900 K": [1.1, 1.1, 1.1, 1.1]}, "highest_power_factor_over_relaxation_time_1e10_W_per_m_K2_s": {"300 K": 5.0, "600 K": 12, "900 K": 18}, "doping_at_that_power_factor_per_cm3": {"300 K": 8e+19, "600 K": 2e+20, "900 K": 3e+20}, "seebeck_coefficient_at_that_power_factor_microvolt_per_K": {"300 K": 147, "600 K": 155, "900 K": 163}, "gap_of_these_bands_eV": 2.76}, "structure": {"cell": {"a": 3.603, "c": 29.341}, "sites": [["Hf", "6c", 0, 0, 0.2107], ["N", "6c", 0, 0, 0.1373], ["Br", "6c", 0, 0, 0.3887]], "relaxed_in": "r²SCAN+rVV10", "starting_structure": "a calculated one from the Materials Project"}, "ground_state": {"method": "r²SCAN+rVV10", "program": "dft", "energy_above_hull_meV_per_atom": 0, "magnetic_order": "none"}, "notes_on_the_results": {"notes": ["The bands are r²SCAN's, corrected by a fit to HSE06's own levels at 49 k-points. Near the edges the fit misses a point that is left out of it by about 1 meV, on average.", "The bands have a gap of 2.76 eV, against a gap of 2.10 eV in r²SCAN with spin–orbit coupling.", "Within 0.3 eV of their top, the valence bands have maxima at Γ (one valley).", "The sums count the calculated bands' states within 1.2 eV of the band edges, with BoltzTraP2's limit on the Fermi function's argument (fd._FD_XMAX) set to 60. For the second set, our script finds the mean squared velocity at each energy in bins of 0.005 meV, on up to eight randomly shifted k-meshes.", "BoltzTraP2 interpolated the bands from 406 k-points that symmetry leaves distinct, and misses further points near the edges by about 1 meV. The crystal's lattice planes lie up to 9.8 Å apart, so each k-point near a band edge was put on a line of 12 across the zone, at right angles to those planes. As a check, the sums were repeated with lines of half as many, and with a Fourier series that is smoother from one line to the next, each time with other random shifts. That changes the given tables of Seebeck coefficients and conductivities by 1% or less, with a coefficient's size taken as at least 86 μV/K and at most 500."]}, "run_times": {"this_property": ["r²SCAN single point, 2 runs (6 atoms): 5 s (100 k-points) and 8 s (432 k-points) on 4 vCPUs (AMD EPYC).", "r²SCAN single point with band energies, 2 runs (6 atoms, 100 k-points): 6 s (bands at 33 k-points) and 7 s (bands at 81 k-points) on 4 vCPUs (AMD EPYC).", "r²SCAN+SOC single point with band energies, 2 runs (6 atoms, 100 k-points): 9 s (bands at 49 k-points) and 18 s (bands at 108 k-points) on 16 vCPUs (Intel Xeon).", "r²SCAN+SOC single point with band energies, 3 runs (6 atoms, 100 k-points): from 18 s (bands at 8 k-points) to 24 s (bands at 29 k-points) on 4 vCPUs (Intel Xeon), summing to 65 s.", "Gaussian-process model of a hybrid's correction to the bands, 3 runs: 1 s each on 4 vCPUs (AMD EPYC), summing to 3 s.", "HSE06+SOC single point with band energies, 2 runs (6 atoms, 49 k-points, light settings): 65 s (bands at 18 k-points) and 1.9 min (bands at 23 k-points) on 16 vCPUs (Intel Xeon).", "r²SCAN+SOC single point with band energies, 2 runs (6 atoms, 100 k-points): 8 s (bands at 124 k-points) and 27 s (bands at 123 k-points) on 16 vCPUs (Intel Xeon).", "BoltzTraP2, band interpolation and Boltzmann transport, 3 runs (6 atoms, 6 bands): from 11 s (283 irreducible k-points) to 12 s (406 irreducible k-points) on 4 vCPUs (AMD EPYC), summing to 35 s.", "BoltzTraP2, band interpolation and search for valleys (6 atoms, 6 bands, 165 irreducible k-points): 3 s on 4 vCPUs (AMD EPYC).", "Together these used 72 vCPU-minutes."]}}